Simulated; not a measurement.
{"formula": "Sr2Ga2Si", "space_group": "C2/m", "property": "optical response and colour of a metal", "method": {"name": "r²SCAN", "program": "dft", "known_error": "In our tests on 21 metals, its reflectance near 633 nm missed the measured one by 4 percentage points in the median, but by 19 to 28 in copper, TiN and AuAl₂, and in an earlier test by 38 in VN."}, "notes": ["The spectrum is that of independent particles, without local fields or spin–orbit coupling. The free electrons' damping isn't calculated, but taken as 0.1 eV. The transitions between bands are smeared by 0.1 eV, and their lifetimes, which would smooth peaks and dips, are left out.", "A reflectance is a flat surface's at normal incidence, and the colour is that of its mirror reflection in daylight. They and ε are means over polarisations. The film is free-standing and has that mean ε, and the sunlight is AM1.5G. The sphere is far smaller than the wavelength, and a value for a range is a mean over photon energy.", "The lowest plasmon is taken as the first energy at which ε₁ rises through zero with an ε₂ under 2, or under 5 if that zero is sharp. The strongest peak of energy loss can lie far higher. Over 8 eV ε₁ often grazes zero, so the plasmon can be many eV wide, and another zero could have counted. Its energy hasn't been tested against measurement."], "values": {"unscreened_plasma_energy_of_free_electrons_eV": 2.74, "least_unscreened_plasma_energy_over_polarisations_eV": 1.5, "polarisation_of_plasmon_and_onset": "in the direction in which the crystal conducts best", "lowest_plasmon_eV": 12.12, "interband_onset_eV": null, "reflectance_percent": {"450 nm": 44, "550 nm": 47, "633 nm": 45, "650 nm": 45}, "permittivity_at_633_nm": {"ε1": 5.5, "ε2": 16}, "interband_ε2": {"0.5 eV": 29, "0.75 eV": 19, "1 eV": 13, "1.25 eV": 14, "1.5 eV": 15, "2 eV": 16, "3 eV": 11, "5 eV": 6.1}, "colour_CIELAB": {"L*": 74, "a*": -3, "b*": 2, "C*": 3}, "sunlight_absorbed_by_an_opaque_piece_percent": 53, "daylight_through_a_10_nm_film_percent": 28, "width_of_hyperbolic_range_eV": 0.05, "absorption_of_a_small_sphere_in_water_um2_per_um3": {"400 to 700 nm": 16, "700 to 1350 nm": 7.0}, "mean_interband_ε2_from_800_to_2500_nm": 17}, "structure": {"cell": {"a": 12.054, "b": 4.187, "c": 11.382, "beta": 112.38}, "sites": [["Sr", "4i", 0.1032, 0, 0.3985], ["Sr", "4i", 0.2895, 0, 0.8578], ["Ga", "4i", 0.029, 0, 0.9093], ["Ga", "4i", 0.38, 0, 0.3773], ["Si", "4i", 0.4336, 0, 0.1842]], "relaxed_in": "r²SCAN", "starting_structure": "a calculated one from the Alexandria database"}, "ground_state": {"method": "r²SCAN", "program": "dft", "energy_above_hull_meV_per_atom": 58, "magnetic_order": "none"}, "notes_on_the_results": {"notes": ["The free electrons' plasma energy is 2.74 eV (4.0 along b, 2.0 at 5° from a and 1.5 nearly perpendicular to the ab plane). The plasmon is given for light polarised in the direction in which the crystal conducts best. That polarisation's ε₁ first rises through zero at 1.11 eV, but with an ε₂ of 7.3 that is too damped to count as a plasmon. The lowest zero that is sharp, or has little loss, is the plasmon at 12.12 eV.", "Up to 8 eV, the mean ε₂ of the transitions between bands has local peaks of 29 at 0.5 eV and 16 at 2.1 eV. For light polarised in the direction in which the crystal conducts best, the ε₂ of the transitions between bands is already over 1 at 0.3 eV, the lowest energy that is looked at, so no onset is given. A clear window, in which it stays under 1 just above the plasmon, is looked for only where the plasmon lies under 5 eV.", "At 633 nm, by axis, ε is 2.8 + 17i along c, 6.6 + 20i along b and 7.2 + 10i perpendicular to the bc plane. Depending on the polarisation, the reflectance runs from 36 to 49%, a contrast of 14 points by the unrounded values.", "The absorption of a small sphere of it in water has no strong, clear peak between 0.5 and 5 eV, but rises to 82 μm² per μm³ by 5 eV. The sphere's plasmon needs ε₁ near −3.5 and a small ε₂.", "From 0.34 eV to 0.39 eV the crystal is hyperbolic: ε₁ is negative for one polarisation and positive for another, and in both larger in size than ε₂. The loss matters least at 0.36 eV, where ε is −99 + 49i along b and 33 + 31i nearly perpendicular to the ab plane. Its lower end is set by the positive ε₁, and just beyond it ε is 29 + 30i nearly perpendicular to the ab plane. Its upper end is set by the positive ε₁, and just beyond it ε is 36 + 36i nearly perpendicular to the ab plane."]}, "run_times": {"this_property": ["r²SCAN single point with independent-particle optics (10 atoms, 288 k-points, 144-point k-mesh for the optics, 144 bands, k·p interpolation between the k-points): 48 s on 16 vCPUs (AMD EPYC)."]}}